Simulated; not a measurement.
{"formula": "SrCuZn2", "space_group": "R-3m", "property": "relaxed structure and formation energy", "method": {"name": "r²SCAN", "program": "dft", "known_error": "On alloys and other crystals with few anions or none in our tests, it missed measured formation enthalpies by 0.05 eV per atom and volumes by 1.5% on average. Its competing phases and elements may have used any of our builds. Put on one zero, their energies agreed within 0.13 meV per atom in nine of ten, but about one magnetic run in fifty ended in another state."}, "notes": ["A learned potential took the relaxation's first steps, and DFT finished it. No distortion of lower symmetry was looked for, except any that an order of spins or orbitals brings, so the crystal may be unstable against one.", "The hull is built from a list of measured and predicted phases of these elements, in the same method. Most of those were relaxed by a learned potential and then loosely by DFT, which in a few left the potential's cell as it was.", "In our tests the cohesive energies of 22 transition metals missed by 0.4 eV per atom on average, and a compound carries its elements' errors in proportion.", "The states at the Fermi level are averaged over about 0.1 eV.", "The formation energy is relative to fcc Sr (ferromagnetic in r²SCAN, unlike the real metal; the moments lower that metal by about 8 meV per Sr atom), fcc Cu and hcp Zn."], "values": {"formation_energy_eV_per_atom": -0.197, "energy_above_hull_meV_per_atom": 13, "cohesive_energy_eV_per_atom": 2.36, "band_gap_eV": 0.0, "states_at_fermi_level_per_eV_per_atom": 0.49, "unenhanced_sommerfeld_coefficient_mJ_per_K2_per_mol_of_atoms": 1.15, "density_g_per_cm3": 5.41, "volume_Å3_per_atom": 21.62, "magnetic_order": "none", "dimensions_of_bonding": 3, "is_polar": false, "nearest_neighbours_Å": {"Cu–Zn": 2.5, "Sr–Zn": 3.16}, "neighbours": {"Sr": "8 Zn (2 at 3.16 and 6 at 3.39 Å) and 6 Cu at 3.69 Å", "Cu": "6 Zn at 2.50 Å and 6 Sr at 3.69 Å [icosahedron]", "Zn": "3 Cu at 2.50 Å, 3 Zn at 2.60 Å and 4 Sr (1 at 3.16 and 3 at 3.39 Å)"}, "lowest_mixture_of_other_formulas": [{"formula": "SrZn2", "space_group": "Imma", "share_of_atoms": 0.375, "formation_energy_eV_per_atom": -0.246, "structure_is_from": "the Materials Project"}, {"formula": "SrCu2Zn3", "space_group": "Cmcm", "share_of_atoms": 0.375, "formation_energy_eV_per_atom": -0.209, "structure_is_from": "Alexandria"}, {"formula": "SrCu2Zn", "space_group": "R-3m", "share_of_atoms": 0.25, "formation_energy_eV_per_atom": -0.161, "structure_is_from": "OQMD"}], "energy_above_that_mixture_meV_per_atom": 13}, "structure": {"cell": {"a": 4.267, "c": 16.455}, "sites": [["Sr", "3a", 0, 0, 0], ["Cu", "3b", 0, 0, 0.5], ["Zn", "6c", 0, 0, 0.1919]], "relaxed_in": "r²SCAN", "before_relaxation": {"source": "a calculated one from the Alexandria database", "space_group": "R-3m", "cell": {"a": 4.337, "c": 16.419}, "sites": [["Sr", "3a", 0, 0, 0], ["Cu", "3b", 0, 0, 0.5], ["Zn", "6c", 0, 0, 0.1939]]}}, "notes_on_the_results": {"notes": ["Another structure of this formula, one from Alexandria in space group Cmcm, lies 10 meV per atom below the crystal. That structure has a formation energy of −0.208 eV per atom and 20.7 Å³ per atom, and is listed with 8 atoms in its primitive cell. On its own mesh of k-points, that structure's gap is zero in r²SCAN.", "No lower state came from starting with parallel spins."]}, "run_times": {"relaxation_and_ground_state": ["The learned potential PET-MAD, first guess at the structure, which DFT may not use (4 atoms): 12 s on 4 vCPUs (Intel Xeon).", "r²SCAN single point, 4 runs (4 atoms): from 9 s (448 k-points, light settings) to 11 s (448 k-points, spin-polarised, light settings) on 4 vCPUs (Intel Xeon), summing to 40 s.", "r²SCAN relaxation (4 atoms, 500 k-points, 5 steps): 14 s on 4 vCPUs (Intel Xeon).", "r²SCAN relaxation (4 atoms, 2,560 k-points, 5 steps): 14 s on 16 vCPUs (Intel Xeon).", "r²SCAN single point with band energies (4 atoms, 675 k-points, bands at 264 k-points): 26 s on 4 vCPUs (Intel Xeon).", "Together these used 9.9 vCPU-minutes."]}}